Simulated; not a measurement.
{"material": "amorphous Ge₂₀As₇Te₄₄Se₂₉", "family": "selector and phase-change alloys", "design": {"base": "Te", "second": "Ge", "second_percent": 20, "third": "Se", "third_percent": 29, "fourth": "As", "fourth_percent": 7}, "nominal_atomic_percent": {"As": 7.0, "Ge": 20.0, "Se": 29.0, "Te": 44.0}, "method": "One cell of this glass, which learned potentials quenched from the melt and DFT then relaxed. One cell's values scatter about the glass's. The melts were cooled under a load, which was chosen to bring six trial glasses near their measured densities. So fast a quench leaves more disorder than a real glass has, and the composition may really crystallise or unmix. VASP then calculated the cells in r²SCAN+rVV10 at one k-point, without spin. A cell counts as relaxed if no force is over 0.15 eV/Å. A learned potential proposes how the ions follow a strain or a field, and directions in which it slides are pinned. That can leave one cell's modulus a fifth too high. The moduli are Voigt's averages, an upper bound. Neighbours are counted within 0.4 Å of the sum of their covalent radii but not across four-membered rings, and their means are over the atoms. The mean bond length averages each kind of bond's median. The formation energy is from the elements' crystals and molecules, whose runs had their own cutoff and k-meshes, with no correction. The electrons' responses are plain r²SCAN's. The spectrum is of independent electrons on a finer mesh, with the empty bands raised by HSE06's shift. Tauc's line is fitted where α is 100,000 to 400,000 per cm. The index is at 1550 nm, from that spectrum alone. The index leaves out the defects' absorption, below the Tauc gap or under 0.25 eV in r²SCAN. A nearly gapless cell's index can be a fifth from the others'.", "check_against_measurements": {"summary": "Against measurements on chalcogenide films and glasses, this method's mean error, and its root-mean-square error in a change, were: density 3% low and 4% (32 cases, and 1 with no value); Young's modulus 14% low and 20% (32 cases); index 7% high and 11% (18 cases); dielectric constant κ 4% high and 24% (8 cases, and 2 with no value); Tauc gap 22% low and 29% (27 cases). Over amorphous materials of all sorts, they were 1% high and 2% for 50 bond lengths, and 1% high and 13% for 53 coordination numbers. Between like materials the Tauc gap did no better than predicting no change. There were too few cases to judge dielectric constant κ. No formation energy or thermal conductivity was compared.", "properties": {"density": {"bar": "met", "least_change_taken_as_resolved": "10%"}, "Young's modulus": {"bar": "missed, with an error in a change of 20%, against a bar of 13% and 44% for predicting no change", "least_change_taken_as_resolved": "22%"}, "refractive index": {"bar": "missed, with an error in a change of 11%, against a bar of 3.5% and 22% for predicting no change", "least_change_taken_as_resolved": "13%"}, "mean bond length": {"bar": "missed, with an error in a change of 2.7% among films, against a bar of 2% and 22% for predicting no change", "least_change_taken_as_resolved": "4%"}, "mean coordination number": {"bar": "missed, with an error in a change of 13% (15% among films), against a bar of 10% and 69% for predicting no change", "least_change_taken_as_resolved": "17%"}}, "failed": {"Tauc gap, between like materials": "an error in a change of 29%, against a bar of 9% and 24% for predicting no change"}}, "atoms_in_the_cell": {"As": 6, "Ge": 20, "Se": 29, "Te": 44}, "density_g_per_cm3": 5.054, "youngs_modulus_gpa": 18.316, "mean_coordination": 2.545, "mean_bond_length_angstrom": 2.567, "formation_energy_ev_per_atom": -0.03, "static_dielectric_constant": 18.408, "refractive_index": 3.501, "tauc_gap_ev": 0.863, "bulk_modulus_gpa": 15.958, "shear_modulus_gpa": 6.998, "electronic_dielectric_constant": 11.055, "hse06_gap_between_levels_at_gamma_ev": 1.19, "failures": [], "structure_from_the_learned_potential": {"cubic_cell_side_angstrom": 14.714, "positions_angstrom": {"As": [[6.88, 8.509, 12.428], [3.9, 9.039, 2.513], [4.828, 8.286, 6.201], [7.519, 12.145, 3.814], [12.281, 9.858, 0.559], [4.901, 10.881, 10.364]], "Ge": [[9.208, 3.912, 1.412], [11.182, 2.192, 13.532], [2.077, 8.87, 11.694], [12.499, 5.49, 0.125], [13.847, 14.706, 2.304], [0.537, 1.887, 8.9], [10.9, 11.89, 9.125], [11.801, 3.621, 8.443], [3.32, 11.903, 12.032], [11.927, 13.367, 14.223], [3.158, 6.577, 14.267], [9.732, 6.688, 8.692], [5.555, 3.575, 14.135], [14.411, 2.45, 2.098], [2.498, 0.152, 1.248], [4.392, 2.039, 9.215], [1.755, 13.212, 9.165], [13.836, 1.827, 5.576], [6.036, 3.248, 3.218], [9.764, 14.148, 11.554]], "Se": [[11.821, 13.595, 10.525], [10.998, 8.067, 10.249], [11.428, 4.501, 12.95], [3.39, 4.274, 0.117], [10.548, 1.95, 1.085], [9.542, 1.785, 11.886], [9.851, 4.454, 9.578], [2.287, 2.233, 10.437], [12.625, 5.221, 6.9], [2.045, 2.104, 2.543], [8.346, 3.652, 3.688], [7.589, 7.62, 8.586], [13.417, 3.507, 3.953], [11.835, 13.536, 1.876], [4.118, 8.641, 10.431], [14.557, 14.36, 8.39], [9.63, 13.122, 13.689], [2.968, 8.604, 4.706], [1.205, 12.825, 11.426], [1.035, 2.717, 6.723], [13.128, 11.365, 13.584], [2.609, 10.232, 13.579], [6.459, 10.853, 12.264], [4.228, 13.578, 2.317], [2.971, 0.745, 13.683], [14.38, 14.41, 4.621], [0.638, 13.421, 1.037], [14.498, 4.145, 0.415], [13.012, 0.631, 13.342]], "Te": [[1.054, 6.134, 5.906], [7.53, 5.257, 14.552], [14.07, 10.301, 2.486], [3.614, 12.557, 6.048], [14.011, 7.199, 9.674], [9.139, 8.936, 13.793], [6.1, 10.623, 6.433], [1.763, 7.873, 1.402], [11.114, 12.837, 5.441], [6.634, 10.894, 1.666], [9.818, 0.463, 4.368], [13.342, 7.813, 13.892], [1.636, 6.168, 8.596], [12.817, 11.123, 7.657], [6.037, 1.678, 1.108], [8.302, 8.64, 1.716], [6.51, 0.323, 6.105], [5.875, 2.521, 11.588], [5.965, 5.21, 10.707], [8.417, 14.046, 2.307], [11.711, 1.366, 7.072], [8.587, 9.148, 6.548], [7.795, 2.041, 7.977], [7.16, 4.382, 6.758], [4.85, 5.018, 8.206], [10.49, 6.491, 6.179], [4.781, 13.773, 13.151], [7.658, 13.543, 10.214], [2.957, 11.538, 3.298], [4.714, 5.535, 3.105], [4.161, 14.056, 8.647], [1.637, 6.375, 12.178], [9.785, 10.747, 4.046], [5.482, 7.742, 14.548], [4.641, 1.981, 5.09], [0.064, 9.846, 10.224], [6.551, 7.073, 4.562], [13.544, 3.257, 10.312], [1.963, 10.963, 7.838], [10.86, 5.861, 2.11], [12.727, 8.42, 4.056], [9.112, 13.178, 7.709], [9.529, 10.121, 10.521], [14.224, 8.506, 6.294]]}}, "structure_relaxed_by_dft": {"cubic_cell_side_angstrom": 14.77, "positions_angstrom": {"As": [[6.773, 8.496, 12.494], [3.733, 9.21, 2.69], [5.05, 8.226, 6.263], [7.391, 12.332, 3.909], [12.171, 9.799, 0.361], [4.842, 10.944, 10.339]], "Ge": [[9.175, 3.851, 1.435], [11.136, 2.165, 13.515], [2.11, 8.885, 11.798], [12.504, 5.434, 0.099], [13.874, 14.735, 2.22], [0.681, 1.888, 8.837], [11.046, 11.919, 9.038], [11.956, 3.727, 8.349], [3.349, 11.913, 12.099], [11.903, 13.409, 14.255], [3.137, 6.727, 14.459], [9.736, 6.669, 8.63], [5.449, 3.686, 14.51], [14.436, 2.39, 2.026], [2.49, 0.026, 1.213], [4.572, 2.163, 9.53], [1.813, 13.256, 9.162], [13.955, 1.841, 5.544], [6.083, 3.285, 3.415], [9.854, 14.146, 11.525]], "Se": [[11.922, 13.574, 10.544], [11.206, 8.111, 9.898], [11.448, 4.468, 12.961], [3.292, 4.419, 0.348], [10.491, 1.876, 1.017], [9.611, 1.738, 11.76], [10.047, 4.472, 9.603], [2.347, 2.206, 10.521], [12.541, 5.403, 6.747], [2.02, 2.003, 2.46], [8.445, 3.557, 3.755], [7.593, 7.607, 8.743], [13.443, 3.469, 3.885], [11.817, 13.618, 1.855], [4.149, 8.658, 10.536], [14.654, 14.423, 8.374], [9.605, 13.199, 13.689], [3.089, 8.462, 4.892], [1.282, 12.919, 11.458], [1.132, 2.756, 6.644], [13.098, 11.402, 13.562], [2.607, 10.274, 13.675], [6.56, 10.861, 12.138], [4.094, 13.453, 2.448], [3.176, 0.638, 13.756], [14.405, 14.456, 4.57], [0.575, 13.443, 0.882], [14.512, 4.084, 0.342], [12.991, 0.599, 13.36]], "Te": [[0.682, 6.057, 5.65], [7.465, 5.344, 0.044], [13.71, 10.317, 2.448], [3.54, 12.72, 6.079], [14.496, 7.174, 9.568], [9.105, 9.126, 13.8], [6.129, 10.648, 6.559], [1.664, 7.988, 1.495], [11.239, 12.936, 5.299], [6.585, 10.915, 1.821], [9.875, 0.561, 4.364], [13.43, 7.718, 13.908], [1.958, 6.674, 7.961], [13.099, 11.325, 7.645], [5.954, 1.707, 1.319], [8.375, 8.756, 1.669], [6.536, 0.285, 6.201], [5.835, 2.528, 12.134], [6.61, 5.062, 11.176], [8.461, 14.097, 2.333], [11.847, 1.392, 7.064], [8.588, 9.287, 6.663], [7.961, 2.131, 7.942], [6.987, 4.433, 7.058], [4.947, 5.008, 8.97], [10.17, 6.162, 6.09], [4.935, 13.633, 13.279], [7.802, 13.477, 10.136], [2.586, 11.572, 3.332], [4.836, 5.603, 3.327], [4.157, 14.214, 8.488], [1.808, 6.347, 12.248], [9.63, 10.886, 4.225], [5.468, 7.917, 14.719], [4.689, 1.999, 5.255], [0.142, 9.821, 10.272], [6.823, 7.215, 4.56], [13.766, 3.384, 10.163], [2.075, 10.99, 7.851], [10.878, 5.78, 2.095], [12.281, 8.544, 4.06], [9.28, 13.318, 7.658], [9.684, 10.103, 10.367], [14.046, 8.594, 6.118]]}}, "run_times": ["melt and quench on a learned NEP in LAMMPS, and an anneal on PET-MAD-S 1.6, 6 runs (99 to 101 atoms): 894 to 1,265 s each on 4 vCPUs (AMD EPYC).", "r²SCAN+rVV10 relaxation in VASP, 6 runs (99 to 101 atoms): 772 to 1,892 s each on 16 vCPUs (AMD EPYC, Intel Xeon).", "r²SCAN response to a field in VASP, 4 runs (99 to 101 atoms): 2,836 to 3,183 s each on 16 vCPUs (AMD EPYC).", "r²SCAN+rVV10 force constants in VASP, 4 runs (99 to 101 atoms): 518 to 872 s each on 16 vCPUs (AMD EPYC, Intel Xeon).", "r²SCAN+rVV10 elastic constants in VASP, 6 runs (99 to 101 atoms): 1,034 to 1,313 s each on 16 vCPUs (AMD EPYC, Intel Xeon).", "HSE06 levels in VASP, 4 runs (99 to 101 atoms): 154 to 253 s each on 16 vCPUs (AMD EPYC, Intel Xeon).", "r²SCAN optical spectrum in VASP, 4 runs (99 to 101 atoms): 630 to 1,113 s each on 16 vCPUs (AMD EPYC)."]}